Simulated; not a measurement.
{"formula": "ZnMnCr4S8", "space_group": "F-43m", "property": "band gap", "method": {"name": "HSE06, without phonons or spin–orbit coupling", "program": "dft", "known_error": "In our tests on 44 magnetic insulators of 3d metals, HSE06 missed the measured gap, mostly an edge of absorption, by 0.7 eV on average, and was usually too wide."}, "notes": ["HSE06 can open a false gap in a magnetic chalcogenide, pnictide or intermetallic compound of V, Cr, Fe, Co or Ni that is really a metal, or make a real gap far too wide: in one of our tests three times the measured one.", "The remaining notes are on the crystal's structure and ground state.", "r²SCAN can choose the wrong magnetic order, or give one to a crystal that really has none."], "values": {"band_gap_eV": 1.85, "gap_type": "direct", "valence_top_at": "Γ", "conduction_bottom_at": "Γ", "least_direct_gap_eV": 1.85}, "structure": {"cell": {"a": 10.045}, "sites": [["Zn", "4a", 0, 0, 0], ["Mn", "4c", 0.25, 0.25, 0.25], ["Cr", "16e", 0.6246, 0.6246, 0.6246], ["S", "16e", 0.3861, 0.3861, 0.3861], ["S", "16e", 0.8651, 0.8651, 0.8651]], "relaxed_in": "r²SCAN", "starting_structure": "a calculated one from the Materials Project"}, "ground_state": {"method": "r²SCAN", "program": "dft", "energy_above_hull_meV_per_atom": 1, "band_gap_eV": 0.99, "magnetic_order": "ferrimagnetic"}, "notes_on_the_results": {"notes": ["Both edges belong to the minority spin."]}, "run_times": {"this_property": ["HSE06 single point with band energies (14 atoms, 3×3×3 k-mesh, bands at 2 k-points, spin-polarised): 49 s on 16 vCPUs (AMD EPYC)."]}}